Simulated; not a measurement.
{"property": "core-level binding energies and their shifts (XPS)", "surface": "bare AlN(10-10)", "species": "What this step leaves on the surface.", "step": "Dissociative adsorption, on bare AlN(10-10): Ti(NMe₂)₄ dissociates at its bond to NMe₂", "equation": "Ti(NMe₂)₄ → Ti(NMe₂)₃* + NMe₂*", "notation": "A star marks what is bound to the surface. NMe₂ is dimethylamido.", "molecules": ["Ti(NMe₂)₄, tetrakis(dimethylamido)titanium (TDMAT)"], "structure_from": "r²SCAN+rVV10 in our DFT code relaxed it, after a search with a learned potential. In that functional the step's energy is -4.92 eV, where a negative one is downhill. That doesn't show that the step occurs, and the product may have lower forms.", "series": ["Core levels after a step on several surfaces: Ti(NMe₂)₄ dissociates at its bond to NMe₂, changing the surface", "Core levels after a step on bare AlN(10-10): M(NMe₂)₄ dissociates at its bond to NMe₂, changing the central atom M", "Core levels after a step on bare AlN(10-10): TiL₄ dissociates at its bond to L, changing the ligand L"], "slab": "The slab was cut from the bulk crystal, with 4 bilayers and a bare, relaxed back. The lowest 2 are held. Here its cell has 48 Al, 52 N, Ti, 8 C and 24 H in all, on 0.93 nm², which makes 1.08 of the added species per nm².", "definition": "A binding energy is the energy that takes one electron out of that atom's core shell, with the other electrons relaxed and the nuclei held, as in the main line of an X-ray photoelectron spectrum (XPS). It counts from the clean face's vacuum level, with the substrate's own lines held where they are on the clean face, as spectra are aligned in practice. A measured spectrum counts from the sample's Fermi level, and so lies several eV lower, so it's the distances between the lines here, the substrate's included, that compare with one. A shift is this line less the other, so that a positive one is a higher binding energy. Its initial-state part is the change in the depth of the shell's Kohn–Sham level without a hole, and its final-state part is the rest, which is negative where the hole is better screened. Satellites, multiplets and vibrations are left out.", "method": "Plane-wave PAW DFT in VASP 6.6.1, in r²SCAN, HSE06 and PBEsol, all on that one structure, with a cutoff of 450 eV, real-space projectors, Gaussian smearing of 0.05 eV, the Γ point, and the Coulomb kernel cut off across the vacuum. The PAW files are Al_GW, N_GW, Ti_sv, C and H. Each energy is the difference of two self-consistent total energies, with and without the hole (ΔSCF). The hole is spherical and has no spin, and the rest of the core is frozen. The runs have no spin. The electron leaves the slab. Our own classical correction turns the thin slab, with a hole in every cell, into a thick solid with one hole. It treats the hole as a charge in a layered dielectric (after Komsa and Pasquarello, Phys. Rev. Lett. 110, 095505, 2013), whose permittivity is the slab's own answer to a field in r²SCAN. With a hole the bands' fillings are held, with few or no empty bands, so VASP's warnings of too few bands and of their order are expected. The energy is minimised until a step gains under 3 meV, or for at most 16 steps (twice, if those still gain over 30), in PBEsol from the ground state's orbitals, and then in each other functional from the last one's. That aims at the state which grows out of the ground state, though where the hole pulls an empty level down, electrons can drift into it. Charges are Bader's, from critic2, and count the hole's own. They're only a rough guide to a shift, since a hole makes its atom's basin swell, and the border between two atoms of one element moves easily. So a species' gain of Bader electrons overstates what the hole draws from the slab, most of all where its atom is bonded to the surface. A bond here is a distance within about 0.4 Å of the sum of two covalent radii.", "scale": "The calculation gives only differences, so each functional is made to match one measured line of each element, which no shift depends on: Ti 2p3/2 at 453.8 eV from the Fermi level in titanium (as given by the X-Ray Data Booklet), with HSE06 made to match r²SCAN on TiCl4 gas instead; N 1s at 405.52 eV in NH3 gas (as given by Jana and Herbert, 2023); C 1s at 290.84 eV in CH4 gas (as given by Wang and Chong, 2025); Al 2p3/2 at 72.7 eV from the Fermi level in aluminium (as given by Preobrajenski et al., 2021), with HSE06 made to match r²SCAN on AlCl3 gas instead. ", "known_errors": "Our lab check was on OH, water and small molecules on oxides, half of them on TiO₂. r²SCAN missed 14 measured shifts between two lines of one element in one sample by 0.30 eV on average, or 11% of their mean size (HSE06 by 0.31 eV and PBEsol by 0.29 eV), and by 1.1 at most, and had the right sign in 14 of the 14 of 0.2 eV or more. It missed 4 distances between lines of unlike elements by 0.34 eV on average, or 0.16% (HSE06 by 0.26 eV and PBEsol by 0.53 eV), and by 0.5 at most. That met our own marks. It had no case like this one, with such a species on this sort of substrate, so these values' errors may be larger. A transition metal's own line in a compound is less sure: r²SCAN missed 6 measured shifts of Ti, Cr, Fe and Co between gases by 0.45 eV on average, or 18% (HSE06 by 0.30 eV). The scale of Ti and Al is set in a metallic crystal, and carries over to other materials less well. On such scales r²SCAN's binding energies of gases were off from measurements by -0.1 to +0.1 eV for Sn, -1.2 to -0.3 eV for Ti, -1.1 to -0.3 eV for Cr, +0.3 to +0.4 eV for Fe and +0.2 to +0.9 eV for Co (at most 0.3%), and no other element was tested. A distance between such a line and another element's has that error too, and shifts between like compounds should be surer. On the molecules by which we chose the PAW files, r²SCAN's shifts differed on average from those of all-electron PySCF, whose whole core relaxes, by 0.09 eV for Ti (3%; 3 molecules; 0.10 eV in the final-state part alone), 0.04 eV for N (1%; 8 molecules; 0.02 eV in the final-state part alone), 0.05 eV for C (1%; 10 molecules; 0.03 eV in the final-state part alone) and 0.15 eV for Al (6%; 6 molecules; 0.09 eV in the final-state part alone). In tests on a few insulators and semiconductors, a line moved by 0.03 eV on average and 0.16 at most with the holes twice as far apart, at the same coverage (21 holes, in PBEsol); by 0.03 eV on average and 0.10 at most with a thicker slab (9 holes, in PBEsol); by 0.01 eV on average and 0.08 at most with a finer k-mesh (15 holes, in PBEsol); by 0.03 eV on average and 0.13 at most with a cutoff of 600 eV and exact projectors (9 holes, in r²SCAN). Between our thin slabs of one compound, the distance of the substrate's own lines from each other varies by up to about 0.4 eV (0.7 in SrTiO₃). No shift of a surface species from a free molecule was checked against measurements, and such a one also has the error of the face's vacuum level. The lines are for this coverage, and include the field of the species in the other cells. In three PBEsol tests outside metals, a quarter of the coverage moved a line by 0.14 to 0.37 eV, or 14 to 27% of the species' change to the vacuum level. A line also depends on its structure: bonds 0.02 Å shorter moved one molecule's Hf 4f by 0.22 eV.", "substrate": {"about": "Its own lines are of a hole on one atom near the clean slab's middle, which is only 4 Å under its outermost atoms, moved by their initial-state shifts to the mean of that element's atoms there.", "binding_energy_eV": {"Al 2p3/2": {"r²SCAN": 77.53, "HSE06": 77.4, "PBEsol": 77.48}, "N 1s": {"r²SCAN": 401.11, "HSE06": 401.12, "PBEsol": 401.35}}, "electronic_permittivity_in_the_slab's_middle_in_r²SCAN": 4.3, "change_of_the_vacuum_level_from_the_clean_face's_in_r²SCAN_eV": -1.14}, "lines": [{"line": "Ti 2p3/2", "atom": "Ti1", "which_is": "Ti in C6H18N3Ti, bonded to 3 N, and to 2 N of the surface", "atoms_like_it_with_itself": 1, "bond_lengths_ang": {"N": [1.93, 2.22, 2.28], "surface N": [2.02, 2.05]}, "height_over_the_clean_face's_outermost_heavy_atom_ang": 1.6, "doubt": "Its energy was slow to settle, probably as electrons drifted into a level that the hole pulls down. So every functional's value may include some or all of that transfer, and a measured line may be split, or lie higher. ", "binding_energy_eV": {"r²SCAN": 461.4, "HSE06": 461.45, "PBEsol": 461.1}, "shifts": [{"from": "free Ti(NMe2)4's Ti bonded to 4 N", "eV": {"r²SCAN": 0.83, "HSE06": 0.89, "PBEsol": 0.8}, "initial-state_part_in_r²SCAN_eV": 2.37, "final-state_part_in_r²SCAN_eV": -1.54}], "in_r²SCAN": {"bader_charge_without_and_with_the_hole_e": [2.02, 1.71], "species'_gain_of_bader_electrons_with_the_hole": 0.58, "correction_for_the_hole's_images_already_included_eV": 3.73}}, {"line": "N 1s", "atom": "N2", "which_is": "N in C6H18N3Ti, bonded to 2 C and Ti, and to Al of the surface", "atoms_like_it_with_itself": 2, "bond_lengths_ang": {"C": [1.46, 1.47], "Ti": [2.28], "surface Al": [1.91]}, "height_over_the_clean_face's_outermost_heavy_atom_ang": 1.9, "binding_energy_eV": {"r²SCAN": 403.48, "HSE06": 403.53, "PBEsol": 403.63}, "shifts": [{"from": "the substrate's own line", "eV": {"r²SCAN": 2.37, "HSE06": 2.41, "PBEsol": 2.28}, "initial-state_part_in_r²SCAN_eV": 2.08, "final-state_part_in_r²SCAN_eV": 0.29}, {"from": "free Ti(NMe2)4's N bonded to 2 C and Ti", "eV": {"r²SCAN": 0.65, "HSE06": 0.63, "PBEsol": 0.63}, "initial-state_part_in_r²SCAN_eV": 1.65, "final-state_part_in_r²SCAN_eV": -1.0}], "in_r²SCAN": {"bader_charge_without_and_with_the_hole_e": [-1.42, -1.29], "species'_gain_of_bader_electrons_with_the_hole": 0.22, "range_of_the_like_atoms'_initial-state_shifts_from_this_one_eV": [0.0, 0.17], "correction_for_the_hole's_images_already_included_eV": 3.75}}, {"line": "C 1s", "atom": "C3", "which_is": "C in C2H6N, bonded to 3 H and N", "atoms_like_it_with_itself": 1, "bond_lengths_ang": {"H": [1.08, 1.1, 1.1], "N": [1.46]}, "height_over_the_clean_face's_outermost_heavy_atom_ang": 2.6, "binding_energy_eV": {"r²SCAN": 289.93, "HSE06": 289.9, "PBEsol": 289.94}, "shifts": [{"from": "free Ti(NMe2)4's C bonded to 3 H and N (the mean of 8 such atoms, at 290.83 eV in r²SCAN, which lie from 290.77 to 290.88)", "eV": {"r²SCAN": -0.89, "HSE06": -0.95, "PBEsol": -0.86}, "initial-state_part_in_r²SCAN_eV": 0.25, "final-state_part_in_r²SCAN_eV": -1.14}], "in_r²SCAN": {"bader_charge_without_and_with_the_hole_e": [0.35, -0.78], "species'_gain_of_bader_electrons_with_the_hole": 0.17, "correction_for_the_hole's_images_already_included_eV": 3.81}}, {"line": "C 1s", "atom": "C4", "which_is": "C in C2H6N, bonded to 3 H and N", "atoms_like_it_with_itself": 1, "bond_lengths_ang": {"H": [1.09, 1.1, 1.17], "N": [1.42]}, "height_over_the_clean_face's_outermost_heavy_atom_ang": 2.2, "binding_energy_eV": {"r²SCAN": 290.58, "HSE06": 290.6, "PBEsol": 290.53}, "shifts": [{"from": "free Ti(NMe2)4's C bonded to 3 H and N (the mean of 8 such atoms, at 290.83 eV in r²SCAN, which lie from 290.77 to 290.88)", "eV": {"r²SCAN": -0.25, "HSE06": -0.25, "PBEsol": -0.28}, "initial-state_part_in_r²SCAN_eV": 1.18, "final-state_part_in_r²SCAN_eV": -1.43}], "in_r²SCAN": {"bader_charge_without_and_with_the_hole_e": [0.41, -0.73], "species'_gain_of_bader_electrons_with_the_hole": 0.17, "correction_for_the_hole's_images_already_included_eV": 3.74}}, {"line": "N 1s", "atom": "N5", "which_is": "N in C2H6N, bonded to 2 C, and to Al of the surface", "atoms_like_it_with_itself": 1, "bond_lengths_ang": {"C": [1.42, 1.46], "surface Al": [1.89]}, "height_over_the_clean_face's_outermost_heavy_atom_ang": 1.9, "binding_energy_eV": {"r²SCAN": 402.55, "HSE06": 402.5, "PBEsol": 402.71}, "shifts": [{"from": "the substrate's own line", "eV": {"r²SCAN": 1.44, "HSE06": 1.38, "PBEsol": 1.36}, "initial-state_part_in_r²SCAN_eV": 0.93, "final-state_part_in_r²SCAN_eV": 0.51}, {"from": "free Ti(NMe2)4's N bonded to 2 C and Ti", "eV": {"r²SCAN": -0.29, "HSE06": -0.4, "PBEsol": -0.29}, "initial-state_part_in_r²SCAN_eV": 0.5, "final-state_part_in_r²SCAN_eV": -0.79}], "in_r²SCAN": {"bader_charge_without_and_with_the_hole_e": [-1.44, -1.28], "species'_gain_of_bader_electrons_with_the_hole": 0.17, "correction_for_the_hole's_images_already_included_eV": 3.73}}, {"line": "N 1s", "atom": "N6", "which_is": "N in C6H18N3Ti, bonded to 2 C and Ti", "atoms_like_it_with_itself": 1, "bond_lengths_ang": {"C": [1.44, 1.45], "Ti": [1.93]}, "height_over_the_clean_face's_outermost_heavy_atom_ang": 3.4, "binding_energy_eV": {"r²SCAN": 402.95, "HSE06": 402.99, "PBEsol": 403.14}, "shifts": [{"from": "the substrate's own line", "eV": {"r²SCAN": 1.85, "HSE06": 1.87, "PBEsol": 1.78}, "initial-state_part_in_r²SCAN_eV": 1.83, "final-state_part_in_r²SCAN_eV": 0.02}, {"from": "free Ti(NMe2)4's N bonded to 2 C and Ti", "eV": {"r²SCAN": 0.12, "HSE06": 0.09, "PBEsol": 0.14}, "initial-state_part_in_r²SCAN_eV": 1.4, "final-state_part_in_r²SCAN_eV": -1.28}], "in_r²SCAN": {"bader_charge_without_and_with_the_hole_e": [-1.22, -1.19], "species'_gain_of_bader_electrons_with_the_hole": 0.33, "correction_for_the_hole's_images_already_included_eV": 3.89}}, {"line": "C 1s", "atom": "C7", "which_is": "C in C6H18N3Ti, bonded to 3 H and N", "atoms_like_it_with_itself": 1, "bond_lengths_ang": {"H": [1.08, 1.09, 1.1], "N": [1.46]}, "height_over_the_clean_face's_outermost_heavy_atom_ang": 2.7, "binding_energy_eV": {"r²SCAN": 290.27, "HSE06": 290.25, "PBEsol": 290.24}, "shifts": [{"from": "free Ti(NMe2)4's C bonded to 3 H and N (the mean of 8 such atoms, at 290.83 eV in r²SCAN, which lie from 290.77 to 290.88)", "eV": {"r²SCAN": -0.56, "HSE06": -0.6, "PBEsol": -0.56}, "initial-state_part_in_r²SCAN_eV": 0.61, "final-state_part_in_r²SCAN_eV": -1.17}], "in_r²SCAN": {"bader_charge_without_and_with_the_hole_e": [0.33, -0.79], "species'_gain_of_bader_electrons_with_the_hole": 0.19, "correction_for_the_hole's_images_already_included_eV": 3.84}}, {"line": "C 1s", "atom": "C8", "which_is": "C in C6H18N3Ti, bonded to 3 H and N", "atoms_like_it_with_itself": 5, "bond_lengths_ang": {"H": [1.09, 1.1, 1.1], "N": [1.47]}, "height_over_the_clean_face's_outermost_heavy_atom_ang": 2.5, "binding_energy_eV": {"r²SCAN": 290.84, "HSE06": 290.84, "PBEsol": 290.76}, "shifts": [{"from": "free Ti(NMe2)4's C bonded to 3 H and N (the mean of 8 such atoms, at 290.83 eV in r²SCAN, which lie from 290.77 to 290.88)", "eV": {"r²SCAN": 0.01, "HSE06": -0.01, "PBEsol": -0.04}, "initial-state_part_in_r²SCAN_eV": 1.26, "final-state_part_in_r²SCAN_eV": -1.25}], "in_r²SCAN": {"bader_charge_without_and_with_the_hole_e": [0.3, -0.8], "species'_gain_of_bader_electrons_with_the_hole": 0.19, "range_of_the_like_atoms'_initial-state_shifts_from_this_one_eV": [-0.12, 0.04], "correction_for_the_hole's_images_already_included_eV": 3.81}}, {"line": "Al 2p3/2", "atom": "Al9", "which_is": "surface Al bonded to 3 N, and to N of the species", "atoms_like_it_with_itself": 3, "bond_lengths_ang": {"N": [1.86, 1.86, 1.9], "species N": [1.91]}, "height_over_the_clean_face's_outermost_heavy_atom_ang": 0.0, "binding_energy_eV": {"r²SCAN": 77.9, "HSE06": 77.8, "PBEsol": 77.79}, "shifts": [{"from": "the substrate's own line", "eV": {"r²SCAN": 0.36, "HSE06": 0.39, "PBEsol": 0.31}, "initial-state_part_in_r²SCAN_eV": 0.36, "final-state_part_in_r²SCAN_eV": 0.0}], "in_r²SCAN": {"bader_charge_without_and_with_the_hole_e": [2.4, 2.68], "range_of_the_like_atoms'_initial-state_shifts_from_this_one_eV": [-0.31, 0.24], "correction_for_the_hole's_images_already_included_eV": 3.6}}, {"line": "N 1s", "atom": "N10", "which_is": "surface N bonded to 3 Al, and to Ti of the species", "atoms_like_it_with_itself": 1, "bond_lengths_ang": {"Al": [1.87, 1.89, 1.9], "species Ti": [2.02]}, "height_over_the_clean_face's_outermost_heavy_atom_ang": 0.0, "binding_energy_eV": {"r²SCAN": 400.87, "HSE06": 400.93, "PBEsol": 401.12}, "shifts": [{"from": "the substrate's own line", "eV": {"r²SCAN": -0.24, "HSE06": -0.19, "PBEsol": -0.24}, "initial-state_part_in_r²SCAN_eV": 0.05, "final-state_part_in_r²SCAN_eV": -0.29}], "in_r²SCAN": {"bader_charge_without_and_with_the_hole_e": [-2.13, -1.66], "correction_for_the_hole's_images_already_included_eV": 3.62}}, {"line": "N 1s", "atom": "N11", "which_is": "surface N bonded to 3 Al, and to Ti of the species", "atoms_like_it_with_itself": 1, "bond_lengths_ang": {"Al": [1.92, 2.0, 2.05], "species Ti": [2.05]}, "height_over_the_clean_face's_outermost_heavy_atom_ang": 0.2, "binding_energy_eV": {"r²SCAN": 401.43, "HSE06": 401.5, "PBEsol": 401.64}, "shifts": [{"from": "the substrate's own line", "eV": {"r²SCAN": 0.32, "HSE06": 0.38, "PBEsol": 0.29}, "initial-state_part_in_r²SCAN_eV": 0.83, "final-state_part_in_r²SCAN_eV": -0.51}], "in_r²SCAN": {"bader_charge_without_and_with_the_hole_e": [-2.13, -1.66], "correction_for_the_hole's_images_already_included_eV": 3.62}}], "agreement_of_the_functionals": {"shifts_whose_sign_they_agree_on": 12, "shifts_whose_sign_they_disagree_on": 0, "other_shifts_within_0.1_eV_of_zero_in_one_or_more": 2, "their_mean_span": "0.07 eV, or 10% of the shifts' mean size"}, "clean_face's_top_atoms'_binding_energies_in_r²SCAN_eV": ["N bonded to 3 Al, 0.0 Å deep: 400.17", "Al bonded to 3 N, 0.2 Å deep: 78.31", "Al bonded to 4 N, 0.8 Å deep: 77.14", "N bonded to 4 Al, 0.8 Å deep: 401.69"], "structure": {"about": "In Å, with z along the outward normal. The atoms with lines are numbered, and the rest of the species and the slab's nearest atoms follow.", "cell_ang": [[10.556, 0.0, 0.0], [-4.685, 8.773, 0.0], [0.0, 0.0, 25.0]], "atoms": ["Ti1 0.00 0.00 0.00", "N2 1.97 -1.10 0.35", "C3 -0.26 -4.53 1.04", "C4 -2.23 -3.39 0.65", "N5 -0.85 -3.38 0.36", "N6 -0.44 -0.20 1.87", "C7 2.03 -2.33 1.12", "C8 0.91 2.69 0.97", "Al9 2.12 -1.16 -1.56", "N10 1.17 0.49 -1.58", "N11 -1.30 -0.87 -1.32", "C -1.85 -0.49 2.03", "C 0.20 -0.12 3.15", "H -2.00 -1.46 2.53", "H -2.35 0.28 2.65", "H -2.37 -0.53 1.07", "H -0.25 0.67 3.77", "H 1.26 0.10 3.06", "H 0.09 -1.06 3.71", "H -0.84 -5.44 0.84", "H 0.74 -4.75 0.70", "H -0.25 -4.36 2.13", "H -2.77 -2.51 0.34", "H -2.45 -3.60 1.71", "H -2.78 -4.30 0.16", "C -1.45 2.54 0.93", "N -0.23 2.20 0.17", "H -2.33 2.02 0.52", "H -1.66 3.61 0.87", "H -1.36 2.23 1.97", "H 1.85 2.51 0.44", "H 0.82 3.76 1.16", "H 0.96 2.18 1.94", "C 2.97 -0.16 0.89", "H 1.60 -3.15 0.56", "H 3.08 -2.60 1.32", "H 1.50 -2.25 2.08", "H 2.98 0.78 0.35", "H 2.81 0.04 1.95", "H 3.97 -0.62 0.82", "N 3.77 -0.98 -2.39", "N 1.03 -2.44 -2.36", "Al -0.41 0.30 -2.56", "Al 2.34 1.75 -2.36", "Al -0.58 -2.74 -1.41", "Al -3.40 -3.99 -1.69", "Al -0.27 3.21 -1.55", "Al -3.07 -1.19 -2.29", "N -4.21 -2.40 -1.56", "N -3.84 3.44 -1.64", "N 3.99 1.93 -1.57", "Al -3.01 1.91 -1.86", "N -1.07 4.83 -1.56", "N -1.71 -3.86 -2.42", "Al 4.83 0.39 -1.79", "N -1.31 1.94 -2.50", "N -4.44 -5.37 -2.36", "Al -2.70 4.68 -2.36", "Al 0.77 -1.94 -4.19", "Al 3.49 -0.45 -4.22", "N 2.60 1.23 -4.19", "N -0.11 -0.26 -4.27", "Al 0.00 6.10 -2.32", "Al -5.51 3.22 -2.36"]}, "run_times": ["the ground state of a slab in VASP, in PBEsol and then r²SCAN and then HSE06, with its answer to a field (133 atoms): 1,000 s on 16 vCPUs (AMD EPYC).", "a core hole of a slab in VASP, in PBEsol and then r²SCAN and then HSE06, 11 runs (133 atoms): 422 to 670 s each on 16 vCPUs (AMD EPYC, Intel Xeon)."]}